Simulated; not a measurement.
{"formula": "La3Rh7Sn2", "space_group": "R-3m", "property": "relaxed structure and formation energy", "method": {"name": "r²SCAN", "program": "dft", "known_error": "On alloys and other crystals with few anions or none in our tests, it missed measured formation enthalpies by 0.05 eV per atom and volumes by 1.5% on average. Its competing phases and elements may have used any of our builds. Put on one zero, their energies agreed within 0.13 meV per atom in nine of ten, but about one magnetic run in fifty ended in another state."}, "notes": ["A learned potential took the relaxation's first steps, and DFT finished it. No distortion of lower symmetry was looked for, except any that an order of spins or orbitals brings, so the crystal may be unstable against one.", "The values with spin–orbit coupling rest on a further run, with no atom moved. All the others leave it out.", "The hull is built from a list of measured and predicted phases of these elements, in the same method. Most of those were relaxed by a learned potential and then loosely by DFT, which in a few left the potential's cell as it was.", "In our tests the cohesive energies of 22 transition metals missed by 0.4 eV per atom on average, and a compound carries its elements' errors in proportion.", "The states at the Fermi level are averaged over about 0.1 eV.", "A label such as La1 counts that element's sites, in the structure's order.", "The formation energy is relative to double hcp La, fcc Rh and grey Sn.", "Our list of phases has no other structure of this formula, so none was compared.", "r²SCAN puts grey tin, the reference for Sn, about 0.1 eV per atom too far below white tin, the metal (against the real difference in Mehl et al., arXiv:2010.07168). So a metal's formation energy can be about 0.1 eV too high for each Sn atom, as our fit to measured intermetallics also finds, with a wide scatter. That changes its energy above the hull only where elemental Sn is a competing phase."], "values": {"formation_energy_eV_per_atom": -0.662, "energy_above_hull_meV_per_atom": 85, "cohesive_energy_eV_per_atom": 5.36, "band_gap_eV": 0.0, "states_at_fermi_level_per_eV_per_atom": 0.99, "unenhanced_sommerfeld_coefficient_mJ_per_K2_per_mol_of_atoms": 2.33, "density_g_per_cm3": 9.81, "volume_Å3_per_atom": 19.39, "magnetic_order": "none", "formation_energy_with_spin_orbit_eV_per_atom": -0.661, "band_gap_with_spin_orbit_eV": 0.0, "states_at_fermi_level_with_spin_orbit_per_eV_per_atom": 0.99, "dimensions_of_bonding": 3, "is_polar": false, "nearest_neighbours_Å": {"Rh–Rh": 2.65, "Rh–Sn": 2.65, "La–Rh": 3.17, "La–Sn": 3.27}, "neighbours": {"La1": "6 Sn at 3.27 Å, 2 La at 3.51 Å and 12 Rh at 3.52 Å", "La2": "12 Rh (6 at 3.17, 3 at 3.23 and 3 at 3.34 Å) and 4 La (1 at 3.51 and 3 at 3.54 Å)", "Rh1": "6 Rh at 2.65 Å and 6 La at 3.34 Å [icosahedron]", "Rh2": "2 Sn at 2.65 and 2.66 Å, 5 Rh (1 at 2.65, 2 at 2.81 and 2 at 2.85 Å) and 5 La (2 at 3.17, 1 at 3.23 and 2 at 3.52 Å)", "Sn": "6 Rh (3 at 2.65 and 3 at 2.66 Å), 3 La at 3.27 Å and 3 Sn at 3.27 Å"}, "lowest_mixture_of_other_formulas": [{"formula": "LaRh2", "space_group": "Fd-3m", "share_of_atoms": 0.5, "formation_energy_eV_per_atom": -0.731, "structure_is_from": "the Materials Project"}, {"formula": "LaRh3Sn2", "space_group": "P6mm", "share_of_atoms": 0.5, "formation_energy_eV_per_atom": -0.762, "structure_is_by_analogy": true}], "energy_above_that_mixture_meV_per_atom": 85}, "structure": {"cell": {"a": 5.661, "c": 25.157}, "sites": [["La", "3a", 0, 0, 0], ["La", "6c", 0, 0, 0.1396], ["Rh", "3b", 0, 0, 0.5], ["Rh", "18h", 0.1654, 0.8346, 0.4166], ["Sn", "6c", 0, 0, 0.3332]], "relaxed_in": "r²SCAN", "before_relaxation": {"source": "a calculated one from the Alexandria database", "space_group": "R-3m", "cell": {"a": 5.684, "c": 25.415}, "sites": [["La", "3a", 0, 0, 0], ["La", "6c", 0, 0, 0.1391], ["Rh", "3b", 0, 0, 0.5], ["Rh", "18h", 0.1665, 0.8335, 0.4169], ["Sn", "6c", 0, 0, 0.3336]]}}, "notes_on_the_results": {"notes": ["No lower state came from starting with parallel or opposed spins."]}, "run_times": {"relaxation_and_ground_state": ["The learned potential PET-MAD, first guess at the structure, which DFT may not use (12 atoms): 16 s on 4 vCPUs (AMD EPYC).", "r²SCAN single point, 14 runs (12 atoms): from 11 s (200 k-points, light settings) to 30 s (196 k-points, spin-polarised, light settings) on 4 vCPUs (AMD EPYC), summing to 4.9 min.", "r²SCAN single point, 4 runs (spin-polarised, light settings): from 19 s (24 atoms, 98 k-points) to 40 s (24 atoms, 100 k-points) on 16 vCPUs (AMD EPYC), summing to 1.9 min.", "r²SCAN relaxation (12 atoms, 196 k-points, 5 steps): 15 s on 16 vCPUs (Intel Xeon).", "r²SCAN single point with band energies (12 atoms, 196 k-points, bands at 150 k-points): 15 s on 16 vCPUs (AMD EPYC).", "r²SCAN single point with density of states (12 atoms, 108 k-points, 864-point k-mesh for the density of states): 11 s on 16 vCPUs (AMD EPYC).", "r²SCAN+SOC single point with density of states (12 atoms, 108 k-points, 864-point k-mesh for the density of states): 30 s on 16 vCPUs (AMD EPYC).", "Together these used 70 vCPU-minutes."]}}